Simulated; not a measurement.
{"formula": "La3Co4Ni2", "space_group": "C2/m", "property": "relaxed structure and formation energy", "method": {"name": "r²SCAN", "program": "dft", "known_error": "On magnetic metals in our tests, it missed measured formation enthalpies by 0.08 eV per atom and volumes by 2% on average. Its competing phases and elements may have used any of our builds. Put on one zero, their energies agreed within 0.13 meV per atom in nine of ten, but about one magnetic run in fifty ended in another state."}, "notes": ["A learned potential took the relaxation's first steps, and DFT finished it. No distortion of lower symmetry was looked for, except any that an order of spins or orbitals brings, so the crystal may be unstable against one.", "The hull is built from a list of measured and predicted phases of these elements, in the same method. Most of those were relaxed by a learned potential and then loosely by DFT, which in a few left the potential's cell as it was.", "In our tests the cohesive energies of 22 transition metals missed by 0.4 eV per atom on average, and a compound carries its elements' errors in proportion.", "The states at the Fermi level are averaged over about 0.1 eV.", "A label such as La1 counts that element's sites, in the structure's order.", "The formation energy is relative to double hcp La, ferromagnetic fcc Co (lower in r²SCAN than its usual form) and ferromagnetic fcc Ni.", "Our list of phases has no other structure of this formula, so none was compared.", "r²SCAN puts the magnetic metals Cr, Fe and Co too low in energy beside many of their compounds, so one that has been made can seem unstable, most of all where that element is among its competing phases. In our tests, the formation energies of CoSb, Co₂P, Zr₂Co, HfCo₂, FeGe, FeSi and Cr₃Si lay about 0.1 to 0.2 eV per atom above measured ones, but those of Pt's alloys with Cr or Fe (CrPt₃, FePt, FePt₃ and Fe₃Pt) lay about as far below.", "r²SCAN can give a metal moments that are too large, or that the real one lacks, and can choose the wrong order."], "values": {"formation_energy_eV_per_atom": -0.039, "energy_above_hull_meV_per_atom": 95, "cohesive_energy_eV_per_atom": 4.48, "band_gap_eV": 0.0, "states_at_fermi_level_per_eV_per_atom": 0.56, "unenhanced_sommerfeld_coefficient_mJ_per_K2_per_mol_of_atoms": 1.32, "density_g_per_cm3": 7.23, "volume_Å3_per_atom": 19.64, "magnetic_order": "antiferromagnetic", "kind_of_order_is_decided_in_this_method": true, "net_moment_μB_per_formula_unit": 0.0, "dimensions_of_bonding": 3, "is_polar": false, "nearest_neighbours_Å": {"Co–Co": 2.24, "Co–Ni": 2.29, "La–Co": 3.07, "La–Ni": 3.09}, "neighbours": {"La1": "4 Ni at 3.09 Å, 8 Co (6 at 3.14 and 2 at 3.19 Å) and 6 La (2 at 3.96 and 4 at 4.04 Å)", "La2": "8 Co at 3.07 to 3.23 Å, 4 Ni (2 at 3.14, 1 at 3.17 and 1 at 3.19 Å) and 7 La at 3.96 to 4.14 Å", "Co1": "1 Co at 2.24 Å, 2 Ni at 2.37 Å and 6 La (4 at 3.07, 1 at 3.19 and 1 at 3.23 Å)", "Co2": "2 Co at 2.28 Å, 1 Ni at 2.29 Å and 6 La (3 at 3.14, 2 at 3.16 and 1 at 3.19 Å)", "Ni": "3 Co (1 at 2.29 and 2 at 2.37 Å) and 6 La at 3.09 to 3.19 Å"}, "shortest_distances_of_other_pairs_Å": {"Ni–Ni": 3.96}, "lowest_mixture_of_other_formulas": [{"formula": "LaNi", "space_group": "Cmcm", "share_of_atoms": 0.444, "formation_energy_eV_per_atom": -0.264, "structure_is_from": "the Materials Project"}, {"formula": "LaCo3", "space_group": "R-3m", "share_of_atoms": 0.4, "formation_energy_eV_per_atom": -0.036, "structure_is_from": "Alexandria"}, {"formula": "LaCo13", "space_group": "Fm-3c", "share_of_atoms": 0.156, "formation_energy_eV_per_atom": -0.012, "structure_is_from": "the Materials Project"}], "energy_above_that_mixture_meV_per_atom": 95}, "structure": {"cell": {"a": 11.021, "b": 3.957, "c": 8.197, "beta": 98.66}, "sites": [["La", "2a", 0, 0, 0], ["La", "4i", 0.3366, 0, 0.3381], ["Co", "4i", 0.0524, 0, 0.3934], ["Co", "4i", 0.2761, 0, 0.9451], ["Ni", "4i", 0.3861, 0, 0.7294]], "relaxed_in": "r²SCAN", "before_relaxation": {"source": "a calculated one from the Alexandria database", "space_group": "C2/m", "cell": {"a": 10.804, "b": 3.999, "c": 8.084, "beta": 99.15}, "sites": [["La", "2a", 0, 0, 0], ["La", "4i", 0.3338, 0, 0.3337], ["Co", "4i", 0.0538, 0, 0.3927], ["Co", "4i", 0.2755, 0, 0.9501], ["Ni", "4i", 0.3891, 0, 0.7215]]}}, "notes_on_the_results": {"notes": ["The relaxed crystal is itself among the listed phases, one from Alexandria."]}, "run_times": {"relaxation_and_ground_state": ["The learned potential PET-OMat, first guess at the structure, which DFT may not use (9 atoms): 12 s on 4 vCPUs (AMD EPYC).", "r²SCAN single point, 2 runs (9 atoms): 14 s (240 k-points, light settings) and 15 s (60 k-points, spin-polarised) on 4 vCPUs (AMD EPYC).", "r²SCAN single point, 37 runs (spin-polarised): from 12 s (9 atoms, 240 k-points, light settings) to 79 s (18 atoms, 120 k-points, light settings) on 16 vCPUs, summing to 16 min.", "r²SCAN relaxation, 8 runs (spin-polarised): from 34 s (9 atoms, 240 k-points, 7 steps) to 80 s (18 atoms, 140 k-points, 6 steps) on 16 vCPUs, summing to 7.1 min.", "r²SCAN single point, 2 runs (9 atoms, 240 k-points, spin-polarised, light settings): 3.4 to 4.6 min each on 16 vCPUs (AMD EPYC).", "r²SCAN single point with band energies (18 atoms, 300 k-points, bands at 193 k-points, spin-polarised): 2.0 min on 16 vCPUs (AMD EPYC).", "Together these used 8.8 vCPU-hours."]}}